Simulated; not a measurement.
{"material": "amorphous Fe₈₀B₁₂Si₈", "nominal_atomic_percent": {"B": 12.0, "Fe": 80.0, "Si": 8.0}, "how_its_cells_were_made": "The learned potential PET-OMat-S 1.0 cooled 4 melts of about 100 atoms (starting temperature 2600 to 2900 K) at 70 to 80 K/ps, with its pressure corrected to DFT's, to 45% of their starting temperature, and then to 300 K in a few ps. VASP, in r²SCAN at one k-point, with collinear spin from a ferromagnetic start, then relaxed each glass's atoms and volume at 0 K. So fast a quench leaves more disorder than a real glass has, and the composition may really crystallise or unmix.", "cell": "Number 3 of 4. One cell's values scatter about the glass's.", "atoms_in_the_cell": {"B": 12, "Fe": 80, "Si": 8}, "structure": {"method": "A learned potential's quench, relaxed in r²SCAN by VASP.", "cubic_cell_side_angstrom": 10.354, "positions_angstrom": {"B": [[8.21, 6.81, 7.39], [6.86, 5.38, 0.67], [6.25, 2.03, 1.97], [6.62, 8.43, 2.79], [5.55, 4.88, 9.82], [3.65, 7.0, 9.62], [1.34, 8.35, 8.12], [1.23, 2.14, 1.22], [5.5, 8.43, 1.42], [9.31, 1.17, 3.43], [9.16, 6.53, 9.05], [8.18, 2.83, 8.49]], "Fe": [[3.85, 5.32, 2.48], [7.7, 2.88, 6.32], [0.56, 7.4, 10.02], [1.93, 8.07, 6.01], [3.85, 9.64, 1.22], [4.6, 7.65, 5.57], [2.49, 10.01, 7.66], [4.75, 5.85, 8.2], [2.65, 8.77, 9.67], [9.99, 3.18, 7.31], [8.63, 7.82, 3.21], [6.6, 6.19, 2.54], [5.34, 3.91, 1.17], [8.97, 6.2, 0.87], [5.11, 6.5, 0.64], [9.05, 5.51, 3.22], [7.49, 3.96, 2.14], [8.28, 4.09, 10.21], [6.82, 2.05, 10.12], [2.53, 6.56, 4.07], [2.06, 6.31, 8.44], [8.63, 8.3, 5.82], [7.37, 8.15, 0.65], [10.34, 9.59, 6.89], [2.57, 8.9, 3.53], [2.4, 0.72, 2.46], [6.48, 3.97, 8.34], [8.85, 0.95, 8.1], [5.18, 3.17, 3.47], [10.11, 3.63, 1.6], [1.32, 2.75, 5.71], [4.67, 7.73, 3.16], [2.88, 7.28, 1.27], [3.51, 1.69, 7.0], [6.87, 6.99, 4.72], [0.83, 2.1, 3.45], [8.04, 10.03, 2.69], [2.66, 3.32, 2.04], [8.95, 5.44, 5.66], [6.27, 9.32, 4.74], [5.13, 9.91, 7.2], [5.54, 1.37, 5.45], [4.97, 5.49, 4.58], [8.34, 1.88, 1.69], [1.62, 0.37, 5.4], [10.32, 0.65, 1.58], [8.65, 4.88, 7.91], [9.93, 2.15, 9.9], [4.37, 1.74, 1.08], [7.55, 0.06, 6.4], [9.62, 1.17, 5.55], [8.66, 8.58, 8.63], [0.88, 4.74, 3.7], [3.68, 7.99, 7.7], [3.37, 4.97, 10.25], [0.68, 7.29, 2.49], [6.09, 1.74, 7.8], [1.29, 5.4, 1.21], [6.25, 0.01, 0.94], [6.62, 5.56, 6.59], [6.49, 8.0, 7.22], [9.24, 3.25, 4.27], [0.34, 9.91, 9.44], [7.04, 6.38, 9.16], [3.37, 1.75, 4.35], [2.55, 3.96, 7.67], [9.57, 8.67, 1.17], [1.78, 3.23, 9.88], [2.23, 0.9, 10.16], [4.36, 3.04, 9.16], [0.09, 9.61, 3.73], [10.3, 7.03, 7.31], [4.9, 3.67, 6.41], [5.11, 0.39, 3.09], [7.29, 1.8, 3.91], [0.25, 4.95, 9.3], [5.22, 8.4, 9.59], [6.81, 10.02, 8.9], [3.01, 4.07, 4.65], [0.95, 5.14, 6.21]], "Si": [[8.52, 0.1, 0.07], [1.03, 1.42, 7.87], [4.48, 0.43, 9.34], [0.14, 7.06, 4.76], [1.47, 9.23, 1.3], [7.09, 4.41, 4.45], [3.82, 9.91, 5.32], [3.26, 5.85, 6.31]]}}, "density": {"method": "The volume that VASP's r²SCAN gave after the learned potential's quench.", "known_error": "Against 31 measured amorphous metals it was 3% high on average, and its root-mean-square error in a change was 9%.", "g_per_cm3": 7.21}}